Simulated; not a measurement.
{"formula": "PtTiS4", "space_group": "P2/m", "property": "relaxed structure and formation energy", "method": {"name": "r²SCAN+rVV10", "program": "dft", "known_error": "On layered crystals in our tests, it missed measured formation enthalpies by 0.08 eV per atom and volumes by 1.9% on average. Its competing phases and elements may have used any of our builds. Put on one zero, their energies agreed within 0.13 meV per atom in nine of ten, but about one magnetic run in fifty ended in another state."}, "notes": ["A learned potential took the relaxation's first steps, and DFT finished it. No distortion of lower symmetry was looked for, except any that an order of spins or orbitals brings, so the crystal may be unstable against one.", "The values with spin–orbit coupling rest on a further run, with no atom moved. All the others leave it out.", "The hull is built from a list of measured and predicted phases of these elements, in the same method. Most of those were relaxed by a learned potential and then loosely by DFT, which in a few left the potential's cell as it was.", "In our tests the cohesive energies of 22 transition metals missed by 0.4 eV per atom on average, and a compound carries its elements' errors in proportion.", "A label such as S1 counts that element's sites, in the structure's order.", "Our list of phases has no other structure of this formula, so none was compared."], "caution": "Some of these results are doubtful; see the notes after them.", "structure": {"cell": {"a": 5.841, "b": 3.485, "c": 5.697, "beta": 91.35}, "sites": [["Pt", "1a", 0, 0, 0], ["Ti", "1e", 0.5, 0.5, 0], ["S", "2m", 0.3298, 0, 0.7525], ["S", "2n", 0.1619, 0.5, 0.2392]], "relaxed_in": "r²SCAN+rVV10", "before_relaxation": {"source": "a calculated one from the Alexandria database", "space_group": "P2/m", "cell": {"a": 5.846, "b": 3.508, "c": 6.331, "beta": 90.5}, "sites": [["Pt", "1a", 0, 0, 0], ["Ti", "1e", 0.5, 0.5, 0], ["S", "2m", 0.3348, 0, 0.7753], ["S", "2n", 0.1574, 0.5, 0.2178]]}}, "values": {"formation_energy_eV_per_atom": -0.9, "energy_above_hull_meV_per_atom": 79, "cohesive_energy_eV_per_atom": 4.79, "band_gap_eV": 0.66, "gap_is_direct": false, "least_direct_gap_eV": 0.79, "density_g_per_cm3": 5.32, "volume_Å3_per_atom": 19.32, "magnetic_order": "none", "formation_energy_with_spin_orbit_eV_per_atom": -0.903, "band_gap_with_spin_orbit_eV": 0.67, "least_direct_gap_with_spin_orbit_eV": 0.77, "dimensions_of_bonding": 2, "is_polar": false, "nearest_neighbours_Å": {"Pt–S": 2.39, "Ti–S": 2.43}, "neighbours": {"Pt": "6 S (4 at 2.39 and 2 at 2.41 Å) [PtS₆ octahedron, angles 87 to 93°]", "Ti": "6 S (2 at 2.43 and 4 at 2.44 Å) [TiS₆ octahedron]", "S1": "1 Pt at 2.41 Å and 2 Ti at 2.44 Å", "S2": "2 Pt at 2.39 Å and 1 Ti at 2.43 Å"}, "shortest_distances_of_other_pairs_Å": {"Pt–Ti": 3.4, "Pt–Pt": 3.48, "Ti–Ti": 3.48}, "lowest_mixture_of_other_formulas": [{"formula": "PtS2", "space_group": "P-3m1", "share_of_atoms": 0.5, "formation_energy_eV_per_atom": -0.444, "structure_is_from": "the Materials Project"}, {"formula": "TiS2", "space_group": "P-3m1", "share_of_atoms": 0.5, "formation_energy_eV_per_atom": -1.515, "structure_is_from": "the Materials Project"}], "energy_above_that_mixture_meV_per_atom": 79}, "notes_on_the_results": {"notes": ["With a gap as narrow as this crystal's, r²SCAN+rVV10 can put the wrong valley lowest, as it does in Ge.", "Through its 6 S, Pt shares edges with 2 Pt and 4 Ti. Through its 6 S, Ti shares edges with 4 Pt and 2 Ti.", "The strongest bonds, judged by their lengths, form layers, and the shortest contact between those is S–S at 3.52 Å.", "The formation energy is relative to fcc Pt, ω-Ti (lower in r²SCAN+rVV10 than its usual form) and orthorhombic S₈.", "No lower state came from starting with parallel or opposed spins.", "The band gap is indirect, from Γ to a point near k = (0.23, 0.24, 0.12). The least direct gap lies at Γ. Here k is in the reciprocal axes of the conventional cell.", "At its size, the gap in r²SCAN+rVV10 is typically 20 to 40% too narrow, by our tests, and can be under half the real one."]}, "run_times": {"relaxation_and_ground_state": ["The learned potential PET-MAD, first guess at the structure, which DFT may not use (6 atoms): 10 s on 4 vCPUs (AMD EPYC).", "r²SCAN+rVV10 single point, 6 runs: from 6 s (6 atoms, 90 k-points, light settings) to 15 s (12 atoms, 54 k-points, spin-polarised, light settings) on 4 vCPUs (AMD EPYC), summing to 56 s.", "r²SCAN+rVV10 relaxation, 2 runs (6 atoms): 7 s (320 k-points, 2 steps) and 10 s (168 k-points, 7 steps) on 16 vCPUs (AMD EPYC).", "r²SCAN+rVV10 single point with band energies (6 atoms, 192 k-points, bands at 312 k-points): 7 s on 16 vCPUs (AMD EPYC).", "r²SCAN+rVV10 single point with band energies, 2 runs (6 atoms, 192 k-points): 10 s (bands at 35 k-points) and 10 s (bands at 25 k-points) on 4 vCPUs (AMD EPYC).", "r²SCAN+rVV10+SOC single point with band energies (6 atoms, 90 k-points, bands at 14 k-points): 6 s on 16 vCPUs (AMD EPYC).", "Together these used 14 vCPU-minutes."]}}